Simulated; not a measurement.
{"material": "amorphous Ta₇₄Te₂₆ oxide", "family": "optical oxide films and glasses", "design": {"base": "Ta", "second": "Te", "second_percent": 26, "third": null, "third_percent": 0, "fourth": null, "fourth_percent": 0}, "nominal_atomic_percent": {"O": 70.33, "Ta": 21.96, "Te": 7.72}, "method": "One cell of this glass, which learned potentials quenched from the melt and DFT then relaxed. One cell's values scatter about the glass's. Springs kept the hot anions from pairing. So fast a quench leaves more disorder than a real glass has, and the composition may really crystallise or unmix. VASP then calculated the cells in r²SCAN+rVV10 at one k-point, without spin. A learned potential proposes how the ions follow a strain or a field, and directions in which it slides are pinned. That can leave one cell's modulus a fifth too high. The moduli are Voigt's averages, an upper bound. Neighbours are counted within 1.32 times the cation's usual distance to its three nearest anions, and their means are over the cations. The mean bond length averages each kind of bond's median. The formation energy is from the elements' crystals and molecules, with no correction. The electrons' responses are plain r²SCAN's. The spectrum is of independent electrons on a finer mesh, with the empty bands raised by HSE06's shift. Tauc's line is fitted where α is 30,000 to 200,000 per cm, and no gap is given where it ends well below the cells' lowest transitions. The index is at 633 nm, from ε∞ in a finite field, with that spectrum's dispersion.", "check_against_measurements": {"summary": "Against measurements on dense films and bulk glasses of oxides and oxynitrides, this method's mean error, and its root-mean-square error in a change, were: density 1% low and 5% (45 cases); Young's modulus 18% low and 21% (29 cases); index 1% high and 3% (34 cases); dielectric constant κ 3% low and 37% (76 cases); Tauc gap 13% low and 23% (31 cases, and 1 with no value). Over amorphous materials of all sorts, they were 1% high and 2% for 50 bond lengths, and 1% high and 13% for 53 coordination numbers. No formation energy or thermal conductivity was compared.", "properties": {"density": {"bar": "met", "least_change_taken_as_resolved": "12%"}, "Young's modulus": {"bar": "missed, with an error in a change of 21% (23% among films), against a bar of 11% and 64% for predicting no change", "least_change_taken_as_resolved": "26%"}, "refractive index": {"bar": "missed, with an error in a change of 4.1% among films, against a bar of 3.5% and 19% for predicting no change", "least_change_taken_as_resolved": "7%"}, "dielectric constant κ": {"bar": "missed, with an error in a change of 37% (45% among films), against a bar of 15% and 90% for predicting no change", "least_change_taken_as_resolved": "57%"}, "Tauc gap": {"bar": "missed, with an error in a change of 23%, against a bar of 9% and 39% for predicting no change", "least_change_taken_as_resolved": "26%"}, "mean bond length": {"bar": "missed, with an error in a change of 2.7% among films, against a bar of 2% and 22% for predicting no change", "least_change_taken_as_resolved": "4%"}, "mean coordination number": {"bar": "missed, with an error in a change of 13% (15% among films), against a bar of 10% and 69% for predicting no change", "least_change_taken_as_resolved": "17%"}}}, "atoms_in_the_cell": {"O": 69, "Ta": 22, "Te": 7}, "density_g_per_cm3": 7.005, "youngs_modulus_gpa": 80.839, "mean_coordination": 5.379, "mean_bond_length_angstrom": 1.955, "formation_energy_ev_per_atom": -2.631, "static_dielectric_constant": 18.777, "refractive_index": 2.112, "tauc_gap_ev": 4.521, "bulk_modulus_gpa": 57.404, "shear_modulus_gpa": 31.945, "electronic_dielectric_constant": 4.265, "hse06_gap_between_levels_at_gamma_ev": 4.581, "failures": [], "structure_from_the_learned_potential": {"cubic_cell_side_angstrom": 11.253, "positions_angstrom": {"O": [[7.985, 6.053, 5.512], [3.779, 0.089, 0.556], [10.785, 4.835, 5.829], [8.09, 0.783, 1.226], [7.861, 4.866, 7.92], [7.784, 2.067, 3.384], [2.109, 6.657, 5.995], [11.099, 2.008, 6.13], [11.158, 7.596, 6.137], [3.779, 1.854, 6.375], [4.052, 4.209, 5.105], [1.458, 0.415, 7.401], [8.969, 9.504, 11.181], [1.284, 7.043, 2.362], [1.442, 2.856, 10.447], [9.96, 3.218, 8.39], [7.358, 2.464, 9.643], [1.81, 2.528, 4.149], [1.702, 5.229, 4.062], [4.007, 8.627, 1.583], [1.411, 8.871, 4.247], [6.328, 7.99, 6.306], [10.514, 2.374, 1.139], [6.206, 7.085, 9.009], [3.845, 4.005, 8.641], [9.463, 9.771, 8.674], [6.165, 2.853, 7.142], [4.077, 10.735, 7.493], [11.1, 7.801, 8.662], [4.11, 6.119, 3.069], [4.756, 9.707, 4.69], [0.606, 5.359, 8.323], [6.227, 8.221, 0.425], [1.108, 9.671, 1.549], [0.615, 0.226, 3.348], [7.416, 10.683, 3.772], [10.935, 7.705, 0.084], [2.023, 1.533, 1.405], [6.485, 5.917, 1.423], [5.863, 4.778, 10.244], [3.733, 9.444, 10.031], [4.996, 1.723, 10.229], [5.185, 1.14, 4.178], [5.711, 2.186, 1.549], [4.433, 6.545, 11.236], [8.49, 6.77, 10.528], [0.774, 10.245, 9.43], [1.857, 3.283, 6.964], [6.362, 8.005, 3.422], [1.921, 5.45, 11.073], [8.623, 8.923, 5.489], [5.79, 10.57, 1.842], [8.832, 4.537, 2.884], [2.13, 8.851, 7.665], [10.288, 2.472, 3.619], [10.416, 6.497, 3.96], [8.643, 7.555, 7.991], [3.915, 3.619, 0.122], [1.104, 3.944, 1.899], [8.592, 1.341, 7.124], [2.642, 0.841, 9.541], [8.702, 3.356, 5.601], [7.804, 3.494, 0.626], [2.919, 6.505, 8.843], [10.672, 10.396, 6.634], [5.423, 5.411, 6.938], [2.649, 0.024, 5.049], [6.447, 10.6, 10.503], [6.444, 10.805, 6.178]], "Ta": [[4.694, 0.015, 5.75], [1.503, 7.084, 7.709], [2.733, 10.326, 8.713], [6.729, 9.292, 4.897], [7.976, 2.99, 7.983], [4.543, 3.719, 6.936], [5.313, 7.235, 2.114], [9.256, 5.11, 4.653], [0.085, 3.914, 7.323], [4.913, 9.857, 0.323], [0.696, 2.061, 2.628], [3.152, 1.739, 11.045], [6.918, 6.525, 7.308], [1.883, 1.6, 5.932], [9.79, 8.664, 6.874], [0.944, 6.984, 4.397], [5.993, 3.019, 11.095], [9.693, 8.142, 9.937], [8.83, 2.84, 2.005], [3.625, 5.268, 10.172], [6.399, 0.799, 2.807], [6.616, 6.552, 10.789]], "Te": [[3.246, 4.405, 3.433], [2.128, 10.297, 3.21], [9.344, 1.558, 5.296], [1.477, 7.985, 0.767], [0.489, 4.164, 0.114], [8.204, 11.207, 10.76], [10.921, 0.043, 8.319]]}}, "structure_relaxed_by_dft": {"cubic_cell_side_angstrom": 11.232, "positions_angstrom": {"O": [[7.973, 6.037, 5.52], [3.763, 0.087, 0.549], [10.771, 4.824, 5.831], [8.059, 0.771, 1.217], [7.815, 4.851, 7.913], [7.779, 2.064, 3.395], [2.131, 6.65, 5.963], [11.078, 2.006, 6.118], [11.156, 7.567, 6.125], [3.771, 1.832, 6.346], [4.049, 4.181, 5.069], [1.447, 0.405, 7.384], [8.934, 9.486, 11.182], [1.313, 7.027, 2.337], [1.446, 2.882, 10.406], [9.936, 3.218, 8.377], [7.34, 2.45, 9.633], [1.809, 2.521, 4.126], [1.7, 5.205, 4.053], [3.977, 8.607, 1.587], [1.409, 8.871, 4.238], [6.306, 7.981, 6.296], [10.477, 2.323, 1.133], [6.181, 7.073, 9.009], [3.834, 3.991, 8.648], [9.456, 9.753, 8.673], [6.136, 2.843, 7.127], [4.095, 10.728, 7.497], [11.08, 7.781, 8.63], [4.09, 6.105, 3.083], [4.753, 9.683, 4.691], [0.639, 5.337, 8.319], [6.221, 8.207, 0.437], [1.096, 9.651, 1.552], [0.6, 0.231, 3.353], [7.435, 10.667, 3.765], [10.944, 7.704, 0.089], [2.009, 1.531, 1.391], [6.468, 5.884, 1.427], [5.84, 4.78, 10.223], [3.713, 9.409, 10.016], [4.988, 1.711, 10.217], [5.192, 1.152, 4.178], [5.703, 2.186, 1.564], [4.431, 6.542, 0.013], [8.493, 6.756, 10.52], [0.773, 10.216, 9.415], [1.892, 3.279, 6.932], [6.358, 7.99, 3.415], [1.917, 5.457, 11.068], [8.616, 8.887, 5.471], [5.757, 10.535, 1.853], [8.798, 4.543, 2.873], [2.131, 8.842, 7.629], [10.265, 2.515, 3.626], [10.404, 6.483, 3.943], [8.609, 7.547, 7.983], [3.91, 3.621, 0.138], [1.07, 3.939, 1.881], [8.579, 1.324, 7.105], [2.631, 0.842, 9.514], [8.673, 3.344, 5.612], [7.794, 3.506, 0.609], [2.928, 6.513, 8.834], [10.655, 10.372, 6.638], [5.39, 5.399, 6.929], [2.65, 0.013, 5.041], [6.435, 10.574, 10.483], [6.456, 10.794, 6.165]], "Ta": [[4.699, 0.028, 5.743], [1.503, 7.077, 7.675], [2.732, 10.312, 8.687], [6.717, 9.269, 4.89], [7.945, 2.978, 7.961], [4.501, 3.71, 6.92], [5.291, 7.212, 2.118], [9.241, 5.101, 4.642], [0.102, 3.892, 7.317], [4.894, 9.832, 0.313], [0.665, 2.056, 2.594], [3.145, 1.749, 11.018], [6.891, 6.514, 7.308], [1.874, 1.598, 5.89], [9.777, 8.639, 6.865], [0.955, 6.974, 4.366], [5.979, 3.024, 11.083], [9.685, 8.137, 9.932], [8.804, 2.838, 2.005], [3.633, 5.278, 10.147], [6.397, 0.776, 2.801], [6.618, 6.539, 10.79]], "Te": [[3.237, 4.388, 3.412], [2.113, 10.288, 3.2], [9.317, 1.561, 5.284], [1.505, 7.987, 0.755], [0.497, 4.189, 0.092], [8.184, 11.18, 10.735], [10.914, 0.046, 8.308]]}}, "run_times": ["melt and quench on the learned potential PET-MAD-S 1.6 (with VASP's single points, to correct its pressure), 6 runs (98 to 101 atoms): 3,628 to 9,030 s each on 4 vCPUs (AMD EPYC, Intel Xeon).", "r²SCAN+rVV10 relaxation in VASP, 6 runs (98 to 101 atoms): 357 to 1,441 s each on 16 vCPUs (AMD EPYC, Intel Xeon).", "r²SCAN response to a field in VASP, 4 runs (98 to 101 atoms): 1,184 to 3,323 s each on 16 vCPUs (AMD EPYC, Intel Xeon).", "r²SCAN response to a field in VASP (again, by damped steps, as the Born charges had missed their sum rule), 2 runs (101 atoms): 3,050 to 3,966 s each on 16 vCPUs (AMD EPYC).", "r²SCAN+rVV10 force constants in VASP, 4 runs (98 to 101 atoms): 682 to 1,077 s each on 16 vCPUs (AMD EPYC).", "r²SCAN+rVV10 elastic constants in VASP, 6 runs (98 to 101 atoms): 624 to 1,270 s each on 16 vCPUs (AMD EPYC, Intel Xeon).", "HSE06 levels in VASP, 4 runs (98 to 101 atoms): 250 to 319 s each on 16 vCPUs (AMD EPYC, Intel Xeon).", "r²SCAN optical spectrum in VASP, 4 runs (98 to 101 atoms): 467 to 889 s each on 16 vCPUs (AMD EPYC, Intel Xeon)."]}